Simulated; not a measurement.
{"material": "amorphous Sb₃₃Ge₁₄Te₅₃", "family": "selector and phase-change alloys", "design": {"base": "Te", "second": "Sb", "second_percent": 33, "third": "Ge", "third_percent": 14, "fourth": null, "fourth_percent": 0}, "nominal_atomic_percent": {"Ge": 14.0, "Sb": 33.0, "Te": 53.0}, "method": "A learned potential (a NEP) cooled 6 melts of about 100 atoms (starting temperature 1200 K) at 0.7 to 6.3 K/ps, under 0.3 GPa, and another, PET-MAD, annealed them. r²SCAN+rVV10 then relaxed each glass's atoms and volume at 0 K. The melts were cooled under a load, which was chosen to bring six trial glasses near their measured densities. So fast a quench leaves more disorder than a real glass has, and the composition may really crystallise or unmix. The cells were relaxed in r²SCAN+rVV10 at one k-point, without spin, first by VASP and then more tightly by our DFT code, which moved a cell's atoms by up to 0.70 Å. The density, the neighbours, the spectrum and HSE06's levels are our DFT code's, of the cells as it left them. The moduli, the formation energy and any dielectric constant are VASP's, of the cells as VASP had left them. A cell counts as relaxed if no force is over 0.15 eV/Å. A learned potential proposes how the ions follow a strain or a field, and directions in which it slides are pinned. That can leave one cell's modulus a fifth too high. The moduli are Voigt's averages, an upper bound. Neighbours are counted within 0.4 Å of the sum of their covalent radii but not across four-membered rings, and their means are over the atoms. The mean bond length averages each kind of bond's median. The formation energy is from the elements' crystals and molecules, whose runs had their own cutoff and k-meshes, with no correction. The electrons' responses are plain r²SCAN's. The spectrum is our DFT code's, of independent electrons on a 2×2×2 mesh, with the empty bands raised by HSE06's shift. Tauc's line is fitted where α is 100,000 to 400,000 per cm. The index is at 1550 nm, from that spectrum alone. The index leaves out the defects' absorption, below the Tauc gap or under 0.25 eV in r²SCAN. A nearly gapless cell's index can be a fifth from the others'. The gap between a cell's HSE06 levels is left out where its gap at Γ in r²SCAN+rVV10 is under 0.25 eV, as such a cell may have a lower state with spin. In plain r²SCAN the mean gap of the cells whose HSE06 gaps are given is 0.59 eV at Γ, but 0.36 eV on the spectrum's mesh, so a gap at Γ can overstate a cell's band gap.", "check_against_measurements": {"summary": "Against measurements on chalcogenide films and glasses, this method's mean error, and its root-mean-square error in a change, were: density 3% low and 4% (32 cases, and 1 with no value); Young's modulus 14% low and 20% (32 cases); index 7% high and 11% (18 cases); dielectric constant κ 4% high and 24% (8 cases, and 2 with no value); Tauc gap 22% low and 29% (27 cases). Over amorphous materials of all sorts, they were 1% high and 2% for 50 bond lengths, and 1% high and 13% for 53 coordination numbers. Between like materials the Tauc gap did no better than predicting no change. There were too few cases to judge dielectric constant κ. No formation energy or thermal conductivity was compared. The check didn't have our DFT code's relaxation, spectra and levels, so the errors with those are untested.", "properties": {"density": {"bar": "met", "least_change_taken_as_resolved": "10%"}, "Young's modulus": {"bar": "missed, with an error in a change of 20%, against a bar of 13% and 44% for predicting no change", "least_change_taken_as_resolved": "22%"}, "refractive index": {"bar": "missed, with an error in a change of 11%, against a bar of 3.5% and 22% for predicting no change", "least_change_taken_as_resolved": "13%"}, "mean bond length": {"bar": "missed, with an error in a change of 2.7% among films, against a bar of 2% and 22% for predicting no change", "least_change_taken_as_resolved": "4%"}, "mean coordination number": {"bar": "missed, with an error in a change of 13% (15% among films), against a bar of 10% and 69% for predicting no change", "least_change_taken_as_resolved": "17%"}}, "failed": {"Tauc gap, between like materials": "an error in a change of 29%, against a bar of 9% and 24% for predicting no change"}}, "caution": "Some of these results are doubtful; see the notes after them.", "density_g_per_cm3": {"mean": 5.796, "standard_error": 0.015, "cells": 5}, "youngs_modulus_gpa": null, "refractive_index": {"mean": 4.965, "standard_error": 0.084, "cells": 5}, "tauc_gap_ev": {"mean": 0.592, "standard_error": 0.041, "cells": 5}, "mean_coordination": {"mean": 2.731, "standard_error": 0.036, "cells": 5}, "mean_bond_length_angstrom": {"mean": 2.833, "standard_error": 0.005, "cells": 5}, "formation_energy_ev_per_atom": {"mean": 0.031, "standard_error": 0.006, "cells": 5}, "reuss_lower_bound_on_youngs_modulus_gpa": null, "neighbours": {"Ge": {"Ge": {"number": 0.2, "median_distance_angstrom": 2.6}, "Sb": {"number": 0.329, "median_distance_angstrom": 2.723}, "Te": {"number": 2.886, "median_distance_angstrom": 2.73}}, "Sb": {"Ge": {"number": 0.14, "median_distance_angstrom": 2.723}, "Sb": {"number": 0.671, "median_distance_angstrom": 2.929}, "Te": {"number": 2.378, "median_distance_angstrom": 2.884}}, "Te": {"Ge": {"number": 0.765, "median_distance_angstrom": 2.73}, "Sb": {"number": 1.477, "median_distance_angstrom": 2.884}, "Te": {"number": 0.023, "median_distance_angstrom": 2.797}}}, "spectrum": {"note": "Near and below the gap it includes the defect states that so fast a quench leaves. There one cell's transition can dominate, and so coarse a mesh can exaggerate it.", "photon_energy_ev": [0.1, 0.6, 1.1, 1.6, 2.1, 2.6, 3.1, 3.6], "epsilon_2": [0.0, 4.71, 10.03, 17.511, 22.162, 21.945, 19.478, 15.867]}, "each_cells_hse06_gap_between_levels_at_gamma_ev": [0.715, 0.723, 0.878, 0.874, null], "hse06_shift_of_the_spectrum_ev": 0.241, "each_cells_refractive_index": [4.986, 5.249, 4.929, 4.758, 4.93], "notes_on_the_results": {"why_null": "Values of youngs_modulus_gpa and reuss_lower_bound_on_youngs_modulus_gpa that aren't known to be sound are left out.", "remarks": ["3 of the 6 melts showed Bragg peaks at first, and ended amorphous only when cooled again, faster.", "1 of the 6 melts ended with crystallites or stacked layers, and is left out.", "Cell 1 gave no response to a field. As VASP had left it, its Born charges missed their sum rule by over 0.1 e an atom, as a stalled run's can, and it is left out.", "Cell 3 gave no response to a field. As VASP had left it, its gap in r²SCAN is under 0.25 eV, which is too narrow for a finite field.", "HSE06's highest filled and lowest empty levels at Γ may be a defect's.", "HSE06's shift is how much further apart it puts the six levels on each side of the gap, on average, than r²SCAN does.", "Tauc's line is fitted to the cells' mean r²SCAN spectrum of independent electrons, raised by HSE06's shift, where α is 100,000 to 400,000 cm⁻¹.", "The cells that have a spectrum have a mean density of 5.796 g/cm³.", "These cells' mean spectrum absorbs at the index's wavelength (α is about 50,000 cm⁻¹), so that figure is the real part."]}, "run_times": ["melt and quench on a learned NEP in LAMMPS, and an anneal on PET-MAD-S 1.6, 6 runs (98 to 102 atoms): 602 to 907 s each on 4 vCPUs (Intel Xeon).", "r²SCAN+rVV10 relaxation in our DFT code, 5 runs (98 to 102 atoms): 91 to 196 s each on 8 vCPUs (AMD EPYC).", "r²SCAN optical spectrum and HSE06 levels in our DFT code, 5 runs (98 to 102 atoms): 110 to 218 s each on 16 vCPUs (AMD EPYC, Intel Xeon)."]}